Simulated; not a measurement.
{"formula": "Ca2SnO4", "space_group": "Pbam", "property": "barrier to an ion's migration", "of": {"ion": "Ca", "charge": 2, "mechanism": "vacancy", "path": "the easiest that leads in all three directions"}, "method": {"name": "r²SCAN in a supercell, on paths from nudged elastic bands in the learned potential PET-MAD", "program": "The DFT code, with UPET 0.3.1 and ASE 3.30 for the paths", "known_error": "For doubly charged ions in crystals without moments we have compared only four barriers with measurements, which plain r²SCAN missed by 0.1 to 0.3 eV, three of them too low."}, "notes": ["The barrier is the least energy, above the lowest form of one isolated vacancy, at which the hops that were found join into one network in three directions. The energy to make the vacancy, its binding to other defects, and zero-point motion are left out.", "The supercell has 56 atoms and repeats every 8.7 Å, with the crystal's lattice held. The vacancy is made by removing Ca²⁺, against a uniform background charge, so no polaron goes with it.", "The potential's own values and the size corrections come from structures that the learned potential PET-MAD relaxed and DFT didn't. The potential was trained on r²SCAN, and has no notion of charge.", "Each energy has its own size correction, for the strain between the defect and its periodic copies, which the potential finds in a cell of 224 atoms. By a sum over point charges, the charge's interaction with its copies makes the barrier too high by about 0.8 eV divided by the static permittivity, which wasn't calculated.", "Fixed settings of the search for hops, unless a run says otherwise: BFGS relaxes the defect's forms to 0.015 eV/Å or for 150 steps, whichever comes first. A band starts with 5 to 9 images between its ends, and has springs of 1 eV/Å² and the improved tangent. FIRE moves it to 0.3 eV/Å or for 25 steps, and then, with its top image climbing and looser limits for the others, to 0.04 eV/Å or for 80 steps. A band that passes a resting place is split there. A top image that hasn't settled is then moved on its own, by BFGS. A hop is given up if its ends relax to other places, if over 0.12 eV/Å is left on its top image, or if an atom jumps over 2.2 Å between images. In a larger cell BFGS relaxes each form and saddle to 0.01 eV/Å or for 110 steps, with a saddle kept from moving along its band. Any band still running 120 minutes into the search is stopped, and so is any relaxation at 180 minutes.", "Fixed settings of DFT's correction of a hop: it takes up to 10 quasi-Newton steps, which start from the potential's force constants and move no atom over 0.2 Å. They end once the next is predicted to change the energy by under 0.02 eV, or 0.06 after the last that is allowed, and that change is added. A saddle whose first forces reach 0.15 eV/Å (rms) is also tested by a step off it.", "The values leave out spin–orbit coupling.", "The remaining notes are on the crystal's structure and ground state.", "The gap in r²SCAN is typically 20 to 30% too narrow, by our tests."], "caution": "Some of these results are doubtful; see the notes after them.", "values": {"barrier_in_all_three_directions_eV": 2.03, "hops_calculated_in_DFT": [{"between": "two Ca sites", "length_Å": 3.62, "direction": "in the ab plane", "saddle_above_the_lowest_form_eV": 2.03}], "neighbours_of_the_moving_ion": {"at_the_limiting_saddle": "2 O at 2.13 Å, 4 more O at 2.70 to 2.85 Å and 2 Sn at 3.10 Å", "nearest_other_atom_there": "Ca at 3.05 Å", "nearest_O_there_had_they_not_moved": "1.87 Å", "nearest_O_when_it_is_on_its_lattice_site": "6 at 2.35 to 2.52 Å"}, "size_correction_in_the_barrier_eV": 0.12, "by_the_learned_potential_alone": {"barrier_in_all_three_directions_eV": 2.02, "energies_along_the_limiting_hop_without_size_correction_eV": [0.0, 0.21, 0.94, 1.62, 1.9, 1.63, 0.97, 0.23, 0.03], "limiting_hop_bows_by_Å": 0.9}}, "structure": {"cell": {"a": 5.745, "b": 9.714, "c": 3.266}, "sites": [["Ca", "4g", 0.0703, 0.3183, 0], ["Sn", "2b", 0, 0, 0.5], ["O", "4g", 0.2274, 0.0484, 0], ["O", "4h", 0.1356, 0.8072, 0.5]], "relaxed_in": "r²SCAN", "starting_structure": "a measured one from the Crystallography Open Database"}, "ground_state": {"method": "r²SCAN", "program": "dft", "energy_above_hull_meV_per_atom": 0, "magnetic_order": "none"}, "notes_on_the_results": {"notes": ["For the vacancy, DFT's energy is that of a structure which the potential relaxed and DFT didn't, since DFT's forces on it were already small. The path also needs 2 other kinds of hop, with lower saddles, which this calculation left to the potential.", "On the potential's vacancy and saddle, r²SCAN found forces of 0.11 eV/Å (rms). Relaxing the saddle in r²SCAN moved atoms by up to 0.06 Å. That took 1 step for the saddle.", "The easiest path, which crosses the crystal along c, takes 0.64 eV, by a calculation that rests partly on structures which only the potential relaxed.", "In the supercell the potential has 0.66 eV for the saddle that limits its own easiest path, and on the same structures, with no atom moved, a second potential, PET-OMat, has 0.61 eV.", "The search follows a limited number of forms and hops, and can miss a lower path. Of 5 candidate hops, 4 were followed to a saddle."]}, "run_times": {"this_property": ["The learned potential PET-MAD, relaxations and nudged elastic bands for a vacancy's hops (55 atoms, at least 4 paths, minima and saddles relaxed again with 223 atoms): 9.3 min on 16 vCPUs (AMD EPYC).", "The learned potential PET-MAD, finite-difference Hessian to precondition DFT's steps, 2 runs (55 atoms): 38 to 44 s each on 4 vCPUs (AMD EPYC).", "r²SCAN single point, 3 runs (55 atoms, 1 k-point, charged cell): 11 to 19 s each on 4 vCPUs (AMD EPYC), summing to 43 s.", "Together these used 2.6 vCPU-hours."]}}